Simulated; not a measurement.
{"formula": "Pt6GaSn", "space_group": "P4/mmm", "property": "relaxed structure and formation energy", "method": {"name": "r²SCAN", "program": "our DFT code", "known_error": "On alloys and other crystals with few anions or none in our tests, it missed measured formation enthalpies by 0.05 eV per atom and volumes by 1.5% on average. Its competing phases and elements may have used one too. Put on one zero, their energies agreed within 0.13 meV per atom in nine of ten, but about one magnetic run in fifty ended in another state."}, "notes": ["A learned potential took the relaxation's first steps, and DFT finished it. No distortion of lower symmetry was looked for, except any that an order of spins or orbitals brings, so the crystal may be unstable against one.", "The values with spin–orbit coupling rest on a further run, with no atom moved. All the others leave it out. In our tests on six compounds, our DFT code and VASP differed by 0.01 eV per atom on average in the coupling's effect on the formation energy.", "The hull is built from a list of measured and predicted phases of these elements, in the same method. Most of those were relaxed by a learned potential and then loosely by DFT, which in a few left the potential's cell as it was.", "In our tests the cohesive energies of 22 transition metals missed by 0.4 eV per atom on average, and a compound carries its elements' errors in proportion.", "The states at the Fermi level are averaged over about 0.1 eV.", "A label such as Pt1 counts that element's sites, in the structure's order.", "The formation energy is relative to fcc Pt, α-Ga and grey Sn.", "r²SCAN puts grey tin, the reference for Sn, about 0.1 eV per atom too far below white tin, the metal (against the real difference in Mehl et al., arXiv:2010.07168). So a metal's formation energy can be about 0.1 eV too high for each Sn atom, as our fit to measured intermetallics also finds, with a wide scatter. That changes its energy above the hull only where elemental Sn is a competing phase."], "caution": "Some of these results are doubtful; see the notes after them.", "structure": {"cell": {"a": 3.969, "c": 7.929}, "sites": [["Pt", "1a", 0, 0, 0], ["Pt", "1b", 0, 0, 0.5], ["Pt", "4i", 0, 0.5, 0.2411], ["Ga", "1c", 0.5, 0.5, 0], ["Sn", "1d", 0.5, 0.5, 0.5]], "relaxed_in": "r²SCAN", "before_relaxation": {"source": "a calculated one from the Alexandria database", "space_group": "P4/mmm", "cell": {"a": 4.005, "c": 8.001}, "sites": [["Pt", "1a", 0, 0, 0], ["Pt", "1b", 0, 0, 0.5], ["Pt", "4i", 0, 0.5, 0.2409], ["Ga", "1c", 0.5, 0.5, 0], ["Sn", "1d", 0.5, 0.5, 0.5]]}}, "values": {"formation_energy_eV_per_atom": -0.434, "energy_above_hull_meV_per_atom": 3, "cohesive_energy_eV_per_atom": 5.46, "band_gap_eV": 0.0, "states_at_fermi_level_per_eV_per_atom": 0.48, "unenhanced_sommerfeld_coefficient_mJ_per_K2_per_mol_of_atoms": 1.12, "density_g_per_cm3": 18.07, "volume_Å3_per_atom": 15.61, "magnetic_order": "none", "formation_energy_with_spin_orbit_eV_per_atom": -0.399, "band_gap_with_spin_orbit_eV": 0.0, "states_at_fermi_level_with_spin_orbit_per_eV_per_atom": 0.43, "dimensions_of_bonding": 3, "is_polar": false, "nearest_neighbours_Å": {"Pt–Ga": 2.76, "Pt–Pt": 2.76, "Pt–Sn": 2.81}, "neighbours": {"Pt1": "8 Pt at 2.76 Å and 4 Ga at 2.81 Å [cuboctahedron]", "Pt2": "4 Sn at 2.81 Å and 8 Pt at 2.86 Å [cuboctahedron]", "Pt3": "8 Pt (2 at 2.76, 4 at 2.81 and 2 at 2.86 Å), 2 Ga at 2.76 Å and 2 Sn at 2.86 Å [cuboctahedron]", "Ga": "12 Pt (8 at 2.76 and 4 at 2.81 Å) [cuboctahedron]", "Sn": "12 Pt (4 at 2.81 and 8 at 2.86 Å) [cuboctahedron]"}, "shortest_distances_of_other_pairs_Å": {"Ga–Sn": 3.96, "Ga–Ga": 3.97, "Sn–Sn": 3.97}, "lowest_mixture_of_other_formulas": [{"formula": "Pt12GaSn3", "space_group": "P4/mmm", "share_of_atoms": 0.667, "formation_energy_eV_per_atom": -0.415, "structure_is_from": "Alexandria"}, {"formula": "Pt3Ga", "space_group": "P4/mbm", "share_of_atoms": 0.333, "formation_energy_eV_per_atom": -0.48, "structure_is_from": "the Materials Project"}], "energy_above_that_mixture_meV_per_atom": 3}, "notes_on_the_results": {"notes": ["Learned potentials relaxed some other structures of this formula and put them higher, and DFT didn't calculate them, so one may still be lower. The nearest is in space group I-42m, and is estimated to lie about 15 meV per atom higher.", "The relaxed crystal is itself among the listed phases, one from Alexandria.", "No lower state came from starting with parallel spins."]}, "run_times": {"relaxation_and_ground_state": ["The learned potential PET-MAD, first guess at the structure, which DFT may not use (8 atoms): 15 s on 4 vCPUs (AMD EPYC).", "Our DFT code, r²SCAN single point, 5 runs (8 atoms): from 10 s (64 k-points, spin-polarised) to 19 s (810 k-points) on 4 vCPUs (AMD EPYC), summing to 63 s.", "Our DFT code, r²SCAN relaxation (8 atoms, 294 k-points, 5 steps): 18 s on 4 vCPUs (AMD EPYC).", "Our DFT code, r²SCAN single point with band energies (8 atoms, 384 k-points, bands at 178 k-points): 23 s on 4 vCPUs (AMD EPYC).", "Our DFT code, r²SCAN single point with density of states (8 atoms, 144 k-points, 1,152-point k-mesh for the density of states): 16 s on 4 vCPUs (AMD EPYC).", "Our DFT code, r²SCAN+SOC single point with density of states (8 atoms, 144 k-points, 1,152-point k-mesh for the density of states): 18 s on 16 vCPUs (AMD EPYC).", "Together these used 14 vCPU-minutes."]}}